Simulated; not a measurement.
{"formula": "Ag2BiTeO6", "space_group": "R-3", "property": "electric field gradients and quadrupole couplings", "method": {"name": "r²SCAN", "program": "dft", "known_error": "In our tests on 74 crystals, none a known magnet or with a U, 83 quadrupole couplings lay typically 10% from the measured ones, but small ones can be far off, and in four salts with nearly degenerate d orbitals Fe's Mössbauer splittings were mostly 1.6 to 3 times too large."}, "notes": ["The gradients are for atoms at rest. Vzz is the tensor's principal value of largest size. A coupling is the size of eQVzz/h, for the isotope's tabulated quadrupole moment Q (Stone, IAEA, INDC(NDS)-0833, 2021, and for Bi arXiv:2503.19488). The gradients are calculated with harder PAW data than usual, which can change the gradients at elements other than Bi by about a tenth.", "Spin–orbit coupling is left out, which can move the gradients at and beside Bi and Te. In our tests it moved some heavy elements' by next to nothing, and Bi's in Bi₂Se₃ by over half.", "The gradients are those of the magnetic state, whose order, uneven filling of the orbitals or slight distortion can give a site a gradient or an asymmetry that the structure's symmetry forbids. Where it makes a site's atoms differ, the largest is given. An NQR line leaves out the hyperfine field of that order, which would split it.", "The remaining notes are on the crystal's structure and ground state.", "Without a U, r²SCAN can turn an insulating oxide or halide with moments into a metal.", "r²SCAN can give a metal moments that are too large, or that the real one lacks, and can choose the wrong order."], "caution": "Some of these results are doubtful; see the notes after them.", "structure": {"cell": {"a": 5.718, "c": 14.117}, "sites": [["Ag", "6c", 0, 0, 0.25], ["Bi", "3a", 0, 0, 0], ["Te", "3b", 0, 0, 0.5], ["O", "18f", 0.0347, 0.4124, 0.2452]], "relaxed_in": "r²SCAN", "starting_structure": "a calculated one from the Alexandria database"}, "values": {"sites": {"Ag": {"Vzz_1e21_V_per_m2": 8.44, "asymmetry": 0.0}, "Bi": {"Vzz_1e21_V_per_m2": -1.47, "asymmetry": 0.0, "Vzz_axis": "along c", "isotope": "209Bi", "quadrupole_coupling_size_MHz": 15.0, "highest_NQR_line_MHz": 2.5}, "Te": {"Vzz_1e21_V_per_m2": -0.35, "asymmetry": 0.0}, "O": {"Vzz_1e21_V_per_m2": 11.9, "asymmetry": 0.67, "isotope": "17O", "quadrupole_coupling_size_MHz": 7.34, "highest_NQR_line_MHz": 2.05}}}, "ground_state": {"method": "r²SCAN", "program": "dft", "energy_above_hull_meV_per_atom": 77, "magnetic_order": "ferromagnetic", "kind_of_order_is_decided_in_this_method": false}, "notes_on_the_results": {"notes": ["By Löwdin's projections, Bi's p orbital along the axis of Vzz holds 0.53 electrons, and the two across it 0.52 each on average. These counts move charge from anions to cations, so they compare only between sites with like neighbours, and to about 0.03 electron. In our tests an imbalance of under 0.2 electron followed the gradient poorly.", "At Ag, Te and O, a coarser mesh of k-points may change the gradient by up to a quarter, or by 0.04 × 10²¹ V/m² where it is small.", "The remaining notes are on the crystal's structure and ground state.", "The magnetic order is undecided, since the lowest states are too close to rank with confidence."]}, "run_times": {"this_property": ["r²SCAN single point with electric field gradients, 2 runs (10 atoms, spin-polarised, 800 eV cutoff): 1.7 min (11×11×11 k-mesh) and 3.1 min (14×14×14 k-mesh) on 16 vCPUs (AMD EPYC).", "r²SCAN single point (10 atoms, 9×9×9 k-mesh, spin-polarised): 38 s on 16 vCPUs (AMD EPYC).", "Together these used 87 vCPU-minutes."]}}